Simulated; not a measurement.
{"formula": "KSiF5", "space_group": "Imm2", "property": "spin–orbit splittings at the band edges", "method": {"name": "r²SCAN with spin–orbit coupling", "program": "dft", "known_error": "In our tests on 11 semiconductors with no atom heavier than tellurium, r²SCAN's split-off energies were typically 5% under the measured ones (in Carrier and Wei, arXiv:cond-mat/0403409), while its gaps are usually too narrow, and its spin splittings have had only one test against measurement (Sakano et al., arXiv:1205.3005)."}, "notes": ["The bands, and so the gap, were made self-consistent with spin–orbit coupling, with no atom moved.", "The remaining notes are on the crystal's structure and ground state.", "The gap of a halide in r²SCAN is typically 25 to 35% too narrow, by our tests."], "values": {"r²SCAN_gap_without_the_coupling_eV": 7.66, "r²SCAN_gap_with_the_coupling_eV": 7.66, "valence_top_at": "Γ", "conduction_bottom_at": "Γ", "valence_spin_splitting_meV": 0, "valence_spin_splitting_coefficient_α_eV_Å": "under 0.05", "conduction_spin_splitting_meV": 0, "conduction_spin_splitting_coefficient_α_eV_Å": "under 0.05"}, "structure": {"cell": {"a": 6.242, "b": 8.202, "c": 4.576}, "sites": [["K", "2a", 0, 0, 0], ["Si", "2b", 0, 0.5, 0.0197], ["F", "2b", 0, 0.5, 0.3718], ["F", "4c", 0.2326, 0, 0.5008], ["F", "4d", 0, 0.3179, 0.8811]], "relaxed_in": "r²SCAN", "starting_structure": "a calculated one from the Alexandria database"}, "ground_state": {"method": "r²SCAN", "program": "dft", "energy_above_hull_meV_per_atom": 35, "magnetic_order": "none"}, "notes_on_the_results": {"notes": ["Without the coupling, neither edge is a threefold level that lies clear of the other bands, so no split-off energy is given.", "Spins at the valence edge: the band's two branches lie within 1 meV of each other. Near Γ they have no splitting that is linear in k, or one with a coefficient under 0.05 eV Å.", "Spins at the conduction edge: the band's two branches lie within 1 meV of each other. Near Γ they have no splitting that is linear in k, or one with a coefficient under 0.05 eV Å."]}, "run_times": {"this_property": ["r²SCAN+SOC single point with band energies (7 atoms, 75 k-points, with a search for the band edges over many further k-points): 8 s on 16 vCPUs (AMD EPYC)."]}}